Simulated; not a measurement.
{"formula": "Ca4Au3Si", "space_group": "Pmm2", "property": "relaxed structure and formation energy", "method": {"name": "r²SCAN", "program": "dft", "known_error": "On alloys and other crystals with few anions or none in our tests, it missed measured formation enthalpies by 0.05 eV per atom and volumes by 1.5% on average. Its competing phases and elements may have used any of our builds. Put on one zero, their energies agreed within 0.13 meV per atom in nine of ten, but about one magnetic run in fifty ended in another state."}, "notes": ["A learned potential took the relaxation's first steps, and DFT finished it. No distortion of lower symmetry was looked for, except any that an order of spins or orbitals brings, so the crystal may be unstable against one.", "The values with spin–orbit coupling rest on a further run, with no atom moved. All the others leave it out.", "The hull is built from a list of measured and predicted phases of these elements, in the same method. Most of those were relaxed by a learned potential and then loosely by DFT, which in a few left the potential's cell as it was.", "In our tests the cohesive energies of 22 transition metals missed by 0.4 eV per atom on average, and a compound carries its elements' errors in proportion.", "The states at the Fermi level are averaged over about 0.1 eV.", "A label such as Ca1 counts that element's sites, in the structure's order.", "The formation energy is relative to fcc Ca, fcc Au and diamond Si.", "Our list of phases has no other structure of this formula, so none was compared."], "values": {"formation_energy_eV_per_atom": -0.734, "energy_above_hull_meV_per_atom": 58, "cohesive_energy_eV_per_atom": 3.64, "band_gap_eV": 0.0, "states_at_fermi_level_per_eV_per_atom": 0.53, "unenhanced_sommerfeld_coefficient_mJ_per_K2_per_mol_of_atoms": 1.26, "density_g_per_cm3": 6.48, "volume_Å3_per_atom": 24.97, "magnetic_order": "none", "formation_energy_with_spin_orbit_eV_per_atom": -0.743, "band_gap_with_spin_orbit_eV": 0.0, "states_at_fermi_level_with_spin_orbit_per_eV_per_atom": 0.55, "dimensions_of_bonding": 3, "is_polar": true, "nearest_neighbours_Å": {"Au–Si": 2.69, "Au–Au": 2.85, "Ca–Au": 3.03, "Ca–Si": 3.07}, "neighbours": {"Ca1": "3 Au (2 at 3.03 and 1 at 3.09 Å), 4 Si at 3.11 Å and 6 Ca (2 at 3.81 and 4 at 3.84 Å)", "Ca2": "2 Si at 3.07 Å, 5 Au (1 at 3.10 and 4 at 3.13 Å) and 6 Ca (2 at 3.81 and 4 at 3.83 Å)", "Ca3": "7 Au (4 at 3.10, 1 at 3.19 and 2 at 3.22 Å) and 6 Ca (4 at 3.83 and 2 at 3.92 Å)", "Ca4": "6 Au (4 at 3.10 and 2 at 3.20 Å), 1 Si at 3.15 Å and 6 Ca (4 at 3.84 and 2 at 3.92 Å)", "Au1 and Au2": "2 Au at 2.85 Å and 7 Ca at 3.09 to 3.22 Å", "Au3": "2 Si at 2.69 Å (113° apart) and 7 Ca (2 at 3.03, 4 at 3.13 and 1 at 3.19 Å)", "Si": "2 Au at 2.69 Å (113° apart) and 7 Ca (2 at 3.07, 4 at 3.11 and 1 at 3.15 Å)"}, "lowest_mixture_of_other_formulas": [{"formula": "CaAu", "space_group": "P2_1/m", "share_of_atoms": 0.75, "formation_energy_eV_per_atom": -0.853, "structure_is_by_analogy": true}, {"formula": "CaSi", "space_group": "Cmcm", "share_of_atoms": 0.25, "formation_energy_eV_per_atom": -0.609, "structure_is_from": "the Materials Project"}], "energy_above_that_mixture_meV_per_atom": 58}, "structure": {"cell": {"a": 4.046, "b": 4.474, "c": 11.037}, "sites": [["Ca", "1a", 0, 0, 0], ["Ca", "1b", 0, 0.5, 0.2792], ["Ca", "1c", 0.5, 0, 0.4933], ["Ca", "1d", 0.5, 0.5, 0.7848], ["Au", "1a", 0, 0, 0.7203], ["Au", "1b", 0, 0.5, 0.5601], ["Au", "1c", 0.5, 0, 0.2046], ["Si", "1d", 0.5, 0.5, 0.0698]], "relaxed_in": "r²SCAN", "before_relaxation": {"source": "a calculated one from the Alexandria database", "space_group": "Pmm2", "cell": {"a": 4.109, "b": 4.478, "c": 11.072}, "sites": [["Ca", "1a", 0, 0, 0], ["Ca", "1b", 0, 0.5, 0.2761], ["Ca", "1c", 0.5, 0, 0.4919], ["Ca", "1d", 0.5, 0.5, 0.7862], ["Au", "1a", 0, 0, 0.721], ["Au", "1b", 0, 0.5, 0.5569], ["Au", "1c", 0.5, 0, 0.2036], ["Si", "1d", 0.5, 0.5, 0.0686]]}}, "notes_on_the_results": {"notes": ["No lower state came from starting with parallel spins."]}, "run_times": {"relaxation_and_ground_state": ["The learned potential PET-MAD, first guess at the structure, which DFT may not use (8 atoms): 16 s on 4 vCPUs (AMD EPYC).", "r²SCAN single point, 5 runs (8 atoms): from 15 s (168 k-points, light settings) to 31 s (168 k-points, spin-polarised, light settings) on 4 vCPUs (AMD EPYC), summing to 2.1 min.", "r²SCAN relaxation (8 atoms, 196 k-points, 7 steps): 15 s on 16 vCPUs (AMD EPYC).", "r²SCAN single point with band energies (8 atoms, 240 k-points, bands at 225 k-points): 15 s on 16 vCPUs (AMD EPYC).", "r²SCAN single point with density of states (8 atoms, 147 k-points, 1,176-point k-mesh for the density of states): 14 s on 16 vCPUs (AMD EPYC).", "r²SCAN+SOC single point with density of states (8 atoms, 147 k-points, 1,176-point k-mesh for the density of states): 50 s on 16 vCPUs (AMD EPYC).", "Together these used 35 vCPU-minutes."]}}